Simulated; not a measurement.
{"material": "amorphous SiO₂/largely crystalline HfO₂ with an oxide layer of 75% Tb and 25% P", "family": "dipole layers between amorphous silica and largely crystalline hafnia", "design": {"dopant": "Tb", "codopant": "P", "share": 25}, "added_cations_1e14_per_cm2": {"P": 1.81, "Tb": 5.44}, "method": "Learned potentials made this structure. NEP89 quenched the two films, and PET-MAD relaxed them, and then, with every mass set to 25 u, melted the middle of the stack at 5000 K, held it at 3200 K for 4.5 ps, cooled it to 1400 K in 9 ps and then to 100 K, and relaxed it. r²SCAN in our DFT code at 500 eV (PAW, Γ point, dipole correction) then relaxed it for up to 12 steps, towards 0.12 eV/Å. Atoms tagged 0 stayed where the potentials put them, and those tagged 2 moved as one body. The undoped stacks' and crystalline oxides' values were calculated beforehand in our DFT code, with the same PAW files. A threshold shift is the vacuum step of a blank, which is the same stack with a layer of HfO₂, less this stack's. The learned potential is poor for open 4f shells, so it melted Y in place of Tb, and only the DFT relaxation tells the two apart. There Tb is trivalent, with its 4f electrons held in the core, so their levels are left out of the gap. In trials with P alone, no chain of bonds joined the silica to the hafnia in 3 of 16 cells. The shift of such a cell is that of two separate faces with the oxide between them, and not of a bonded gate stack.", "check_against_measurements": "This method missed its check: for six elements, differences between mean shifts were 0.32 V off, where 0.25 was allowed and predicting no change gives 0.44. That supports a large change's direction, and not its size. The other quantities are unchecked. No measured shift was compared for P. No measured shift was compared for Tb.", "limits": "There is no silicon channel, gate metal or fixed charge, and the layer was put at the interface by hand. The potentials have no explicit long-range electrostatics. PET-MAD's energies favour large dipoles more than r²SCAN's do, so it probably exaggerates differences between layers. The slab's free faces can set its gap. The melt's height is fixed by an assumed volume for each oxide, which the added thickness mostly repeats.", "note": "This is one small glass. Its step scatters from glass to glass by 0.6 to 1.2 V, depending on the layer, so only the mean of many is a prediction. A state's shares are as our DFT code divides it among the atoms, and another division would give other shares.", "caution": "Some of these results are doubtful; see the notes after them.", "zero_of_the_shifts": "The blank only adds HfO₂ to HfO₂, which should shift nothing, yet its vacuum step lies 0.26 ± 0.05 V from that of the stack with no layer, for an unknown cause. So the zero of these shifts is unsure by about that much, and those from the blank were mostly more negative than the measured ones.", "threshold_shift_of_all_cells_V": {"mean": -0.314, "standard_error": 0.079, "cells": 126, "mean_from_the_stack_with_no_layer": -0.048}, "r2SCAN": {"vacuum_step_hafnia_less_silica_eV": -1.058, "slab_gap_eV": 4.026, "highest_filled_state_shares": {"O": 0.95, "Si": 0.0, "Hf": 0.04, "Tb": 0.01, "P": 0.01}, "lowest_empty_state_shares": {"O": 0.41, "Si": 0.0, "Hf": 0.57, "Tb": 0.02, "P": 0.0}, "threshold_shift_V": -0.783, "largest_force_left_eV_per_angstrom": 0.1, "dopants": {"P": {"effective_coordination_number": 3.94, "oxygen_bond_angstrom": 1.542, "share_of_its_oxygens_on_Si": 0.25, "share_of_its_oxygens_on_Hf": 0.25}, "Tb": {"effective_coordination_number": 5.12, "oxygen_bond_angstrom": 2.263, "share_of_its_oxygens_on_Si": 0.32, "share_of_its_oxygens_on_Hf": 0.57}}, "Si_O_Si_bridges": 44, "oxygens_on_one_Si": 9, "O_O_bonds": 0}, "structure_from_the_learned_potentials": {"cell_angstrom": [10.5, 10.5, 30.0], "elements": "O Si O Si O O Si Si O Si O Si O O O O Si O O O O Si Si O O O Si O O O O O Si O O O O Si O O O O Si O O Si Si Si O O O Si O O Si O O O O O O Si Si O O O O O Si Si Si Si O Hf O O Hf O O O Hf Hf O O O Hf O Hf O Hf O O Hf O O O O Hf O O O O O Hf Hf O O Hf Hf O O Hf Hf O Hf O O Hf O O O O O O O O Hf O Hf O Hf O O O O O O Hf O O O Hf Hf Hf Tb Tb O O Tb O O O Tb O O O O Tb O P Tb O O O P O", "tags": "0011100001111100010101111001100101010111011010111111001101100000000000111122222221121211112122221211111121212222222221211112222111221212111121111111111111111111111111", "positions_angstrom": [[10.264, 2.8, 5.623], [2.263, 7.018, 7.167], [3.71, 6.531, 11.189], [5.025, 1.336, 15.107], [5.724, 1.04, 13.631], [3.798, 2.827, 8.412], [10.419, 5.594, 7.663], [8.931, 3.667, 6.132], [3.517, 6.931, 6.164], [5.713, 10.081, 12.788], [4.39, 1.109, 10.242], [3.62, 2.512, 9.98], [8.907, 2.501, 10.0], [9.138, 3.208, 17.562], [2.628, 7.058, 8.748], [5.298, 7.05, 7.988], [6.586, 6.3, 8.58], [5.352, 2.9, 15.311], [7.691, 7.498, 8.645], [8.775, 6.353, 10.69], [1.378, 5.684, 6.984], [1.152, 1.708, 11.675], [2.02, 1.969, 14.649], [7.998, 1.885, 12.44], [0.644, 0.245, 11.181], [4.754, 1.205, 6.471], [3.985, 2.627, 6.808], [6.233, 10.163, 11.23], [1.89, 1.571, 13.105], [5.816, 10.239, 8.442], [1.142, 0.468, 6.253], [4.277, 8.86, 10.007], [9.658, 3.0, 8.693], [2.029, 6.345, 14.705], [2.437, 2.69, 6.26], [5.904, 4.917, 12.286], [10.167, 6.987, 8.439], [7.388, 5.709, 11.412], [4.14, 3.838, 10.757], [4.198, 9.623, 12.798], [7.506, 3.908, 5.346], [1.847, 8.413, 10.831], [5.196, 10.216, 9.977], [3.308, 9.922, 7.563], [3.488, 4.826, 13.132], [5.055, 7.336, 6.401], [0.682, 9.476, 10.182], [9.062, 7.428, 9.544], [6.4, 5.705, 10.067], [3.732, 8.691, 16.69], [9.717, 8.782, 10.17], [4.359, 5.068, 11.783], [1.452, 8.335, 6.659], [1.031, 9.946, 8.66], [3.178, 7.696, 10.118], [2.116, 2.289, 10.519], [5.306, 8.948, 6.177], [10.487, 2.791, 11.963], [8.221, 4.33, 11.94], [5.923, 6.235, 5.535], [10.247, 4.506, 8.845], [1.723, 9.815, 7.238], [6.281, 4.722, 6.107], [6.855, 5.044, 7.596], [4.933, 3.802, 6.179], [8.547, 2.899, 7.515], [9.44, 5.187, 6.442], [0.447, 2.175, 8.108], [0.943, 2.064, 6.538], [4.836, 10.209, 7.136], [2.9, 4.985, 14.64], [8.911, 2.848, 11.584], [2.349, 9.101, 19.835], [2.164, 9.978, 16.314], [0.631, 6.366, 24.591], [0.626, 8.807, 24.653], [9.38, 2.42, 24.23], [2.376, 6.415, 22.632], [4.126, 6.364, 24.589], [2.378, 1.167, 22.648], [2.376, 7.661, 24.221], [2.362, 7.241, 20.683], [0.517, 0.019, 20.984], [9.377, 9.14, 22.839], [6.691, 9.067, 13.651], [5.879, 2.419, 24.23], [0.379, 7.792, 20.622], [2.427, 4.086, 20.048], [9.796, 0.552, 18.764], [9.073, 6.853, 20.429], [5.874, 6.419, 22.632], [7.552, 10.465, 20.993], [0.63, 5.002, 23.114], [2.377, 3.885, 22.833], [7.628, 8.808, 24.654], [0.628, 3.564, 24.649], [7.288, 7.709, 20.841], [9.377, 7.663, 24.223], [8.899, 5.656, 18.859], [5.509, 0.422, 16.282], [5.82, 0.005, 19.037], [3.856, 5.255, 15.939], [3.841, 2.356, 20.231], [0.366, 9.264, 19.086], [4.128, 10.254, 23.13], [2.546, 3.642, 18.064], [9.38, 6.415, 22.636], [5.762, 1.63, 20.256], [7.629, 10.255, 23.133], [5.879, 3.89, 22.835], [7.629, 1.122, 24.607], [2.378, 2.417, 24.231], [0.628, 10.254, 23.131], [9.381, 3.885, 22.831], [7.631, 5.002, 23.112], [0.631, 1.12, 24.607], [4.126, 8.806, 24.651], [9.185, 1.091, 20.558], [4.129, 1.12, 24.606], [2.601, 6.167, 19.018], [7.831, 2.541, 20.369], [4.339, 7.763, 21.088], [0.972, 5.172, 20.957], [5.879, 9.144, 22.843], [7.631, 3.564, 24.645], [5.878, 1.171, 22.648], [5.877, 7.662, 24.221], [5.578, 7.856, 18.934], [5.828, 9.091, 20.531], [7.461, 5.152, 20.907], [4.127, 5.001, 23.114], [2.377, 9.14, 22.84], [5.798, 5.126, 18.8], [9.379, 1.166, 22.65], [9.186, 8.19, 18.835], [7.626, 6.367, 24.585], [4.328, 0.006, 21.052], [2.444, 0.718, 20.333], [1.024, 8.574, 17.258], [1.998, 0.518, 18.285], [4.127, 3.563, 24.647], [7.58, 4.108, 19.024], [5.61, 9.266, 17.398], [5.664, 6.242, 20.439], [2.532, 6.852, 16.946], [6.873, 3.235, 13.61], [7.409, 6.867, 14.818], [6.092, 2.63, 18.577], [4.717, 3.803, 17.334], [4.038, 5.072, 21.006], [7.238, 8.671, 16.737], [1.839, 9.212, 14.613], [8.453, 6.991, 16.985], [5.046, 7.2, 13.873], [2.127, 3.557, 14.902], [3.387, 1.156, 15.144], [7.125, 7.047, 12.365], [0.723, 2.275, 17.842], [1.044, 1.32, 15.773], [6.543, 7.481, 13.759], [2.975, 8.002, 13.332], [7.406, 4.748, 16.865], [9.758, 5.251, 16.155], [1.136, 2.428, 20.067], [8.749, 4.122, 16.327], [8.495, 3.315, 15.073]]}, "structure_after_r2SCAN": {"cell_angstrom": [10.5, 10.5, 30.0], "elements": "O Si O Si O O Si Si O Si O Si O O O O Si O O O O Si Si O O O Si O O O O O Si O O O O Si O O O O Si O O Si Si Si O O O Si O O Si O O O O O O Si Si O O O O O Si Si Si Si O Hf O O Hf O O O Hf Hf O O O Hf O Hf O Hf O O Hf O O O O Hf O O O O O Hf Hf O O Hf Hf O O Hf Hf O Hf O O Hf O O O O O O O O Hf O Hf O Hf O O O O O O Hf O O O Hf Hf Hf Tb Tb O O Tb O O O Tb O O O O Tb O P Tb O O O P O", "tags": "0011100001111100010101111001100101010111011010111111001101100000000000111122222221121211112122221211111121212222222221211112222111221212111121111111111111111111111111", "positions_angstrom": [[10.264, 2.8, 5.623], [2.263, 7.018, 7.167], [3.689, 6.512, 11.164], [4.932, 1.299, 15.07], [5.651, 1.025, 13.599], [3.798, 2.827, 8.412], [10.419, 5.594, 7.663], [8.931, 3.667, 6.132], [3.517, 6.931, 6.164], [5.653, 10.064, 12.77], [4.329, 1.085, 10.232], [3.592, 2.507, 9.972], [8.908, 2.502, 9.998], [8.939, 3.121, 17.512], [2.628, 7.058, 8.748], [5.298, 7.05, 7.988], [6.586, 6.3, 8.58], [5.226, 2.869, 15.272], [7.691, 7.498, 8.645], [8.761, 6.342, 10.683], [1.378, 5.684, 6.984], [1.125, 1.721, 11.641], [1.957, 1.942, 14.592], [7.933, 1.886, 12.408], [0.618, 0.26, 11.153], [4.754, 1.205, 6.471], [3.985, 2.627, 6.808], [6.199, 10.16, 11.224], [1.916, 1.577, 13.037], [5.816, 10.239, 8.442], [1.142, 0.468, 6.253], [4.276, 8.845, 9.989], [9.658, 3.0, 8.693], [1.927, 6.297, 14.622], [2.437, 2.69, 6.26], [5.882, 4.93, 12.269], [10.167, 6.987, 8.439], [7.362, 5.705, 11.398], [4.135, 3.816, 10.756], [4.14, 9.608, 12.775], [7.506, 3.908, 5.346], [1.84, 8.42, 10.821], [5.172, 10.215, 9.968], [3.308, 9.922, 7.563], [3.463, 4.794, 13.103], [5.055, 7.336, 6.401], [0.673, 9.479, 10.177], [9.06, 7.422, 9.546], [6.388, 5.682, 10.048], [3.544, 8.65, 16.561], [9.716, 8.774, 10.173], [4.337, 5.061, 11.765], [1.452, 8.335, 6.659], [1.031, 9.946, 8.66], [3.171, 7.695, 10.114], [2.069, 2.326, 10.479], [5.306, 8.948, 6.177], [10.448, 2.775, 11.981], [8.198, 4.332, 11.929], [5.923, 6.235, 5.535], [10.247, 4.506, 8.845], [1.723, 9.815, 7.238], [6.281, 4.722, 6.107], [6.855, 5.044, 7.596], [4.933, 3.802, 6.179], [8.547, 2.899, 7.515], [9.44, 5.187, 6.442], [0.447, 2.175, 8.108], [0.943, 2.064, 6.538], [4.836, 10.209, 7.136], [2.829, 4.96, 14.588], [8.874, 2.846, 11.584], [2.172, 9.011, 19.703], [1.969, 9.919, 16.202], [0.437, 6.26, 24.474], [0.432, 8.701, 24.535], [9.186, 2.313, 24.113], [2.183, 6.309, 22.515], [3.932, 6.258, 24.472], [2.184, 1.061, 22.531], [2.183, 7.555, 24.104], [2.187, 7.174, 20.589], [0.33, -0.09, 20.866], [9.183, 9.034, 22.722], [6.628, 9.048, 13.634], [5.686, 2.313, 24.113], [0.198, 7.7, 20.519], [2.211, 3.994, 19.977], [9.616, 0.459, 18.652], [8.889, 6.765, 20.334], [5.68, 6.313, 22.514], [7.363, 10.382, 20.879], [0.436, 4.896, 22.997], [2.184, 3.779, 22.716], [7.434, 8.702, 24.537], [0.434, 3.458, 24.532], [7.099, 7.606, 20.742], [9.184, 7.557, 24.106], [8.725, 5.573, 18.77], [5.432, 0.382, 16.228], [5.631, -0.081, 18.937], [3.756, 5.249, 15.898], [3.642, 2.26, 20.108], [0.169, 9.173, 18.98], [3.934, 10.148, 23.013], [2.313, 3.576, 17.986], [9.186, 6.309, 22.518], [5.582, 1.534, 20.16], [7.435, 10.149, 23.016], [5.685, 3.784, 22.718], [7.435, 1.016, 24.49], [2.184, 2.311, 24.113], [0.434, 10.148, 23.014], [9.188, 3.779, 22.714], [7.437, 4.896, 22.995], [0.437, 1.014, 24.49], [3.932, 8.7, 24.534], [9.008, 1.012, 20.443], [3.935, 1.014, 24.489], [2.407, 6.076, 18.947], [7.669, 2.455, 20.265], [4.158, 7.665, 20.977], [0.745, 5.052, 20.859], [5.685, 9.038, 22.726], [7.438, 3.458, 24.528], [5.684, 1.065, 22.531], [5.683, 7.556, 24.104], [5.396, 7.773, 18.826], [5.651, 8.998, 20.418], [7.257, 5.049, 20.794], [3.934, 4.895, 22.996], [2.183, 9.034, 22.722], [5.625, 5.049, 18.663], [9.185, 1.06, 22.532], [8.99, 8.112, 18.746], [7.432, 6.261, 24.468], [4.137, -0.093, 20.939], [2.26, 0.619, 20.216], [0.826, 8.511, 17.133], [1.828, 0.444, 18.164], [3.933, 3.456, 24.529], [7.398, 4.023, 18.924], [5.424, 9.194, 17.295], [5.474, 6.146, 20.318], [2.339, 6.796, 16.886], [6.775, 3.22, 13.59], [7.368, 6.785, 14.693], [5.916, 2.547, 18.506], [4.479, 3.701, 17.292], [3.854, 4.965, 20.891], [7.011, 8.549, 16.599], [1.656, 9.211, 14.476], [8.319, 6.924, 16.873], [4.988, 7.174, 13.817], [2.07, 3.527, 14.859], [3.293, 1.114, 15.132], [7.049, 7.086, 12.273], [0.529, 2.197, 17.734], [0.918, 1.288, 15.648], [6.479, 7.463, 13.691], [2.872, 7.984, 13.286], [7.283, 4.694, 16.742], [9.68, 5.139, 16.126], [0.931, 2.324, 19.973], [8.632, 4.049, 16.266], [8.426, 3.229, 15.014]]}, "notes_on_the_results": {"known_limit": "Where our DFT code holds a lanthanide's 4f shell in the core, it uses pslibrary's PAW files with an added f projector. That projector was set by agreement with VASP, so a repeat in VASP isn't wholly independent. "}, "run_times": ["melt and quench of 2 cells with the learned potential PET-MAD, 64 runs (166 atoms): 2,420 to 5,360 s each on 4 vCPUs (AMD EPYC, Intel Xeon).", "r²SCAN relaxation in our DFT code, 128 runs (166 atoms): 146 to 1,028 s each on 16 vCPUs (AMD EPYC, Intel Xeon).", "HSE06 single point in our DFT code, 4 runs (166 atoms): 544 to 955 s each on 16 vCPUs (AMD EPYC, Intel Xeon)."]}